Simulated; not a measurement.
{"formula": "PbTe", "space_group": "Pm-3m", "property": "plasma frequency and Fermi velocity", "method": {"name": "r²SCAN+rVV10", "program": "The DFT code and BoltzTraP2 26.3.1", "known_error": "In our tests on 28 metals, its plasma frequencies missed the measured ones by 13% in the median and were mostly too high, most of all in the magnets Fe and FeSn, at 1.7 and 2.6 times the measured."}, "notes": ["BoltzTraP2 interpolated the bands from 140 irreducible k-points. The sums over the Fermi surface are at 300 K, without spin–orbit coupling. The plasma frequency is Drude's, unscreened. All electrons are taken to have one mean free path λ, which isn't calculated. Correlations that make electrons heavier are left out."], "caution": "The crystal's structure or ground state is in some doubt; see the notes after the results.", "structure": {"cell": {"a": 3.96}, "sites": [["Pb", "1a", 0, 0, 0], ["Te", "1b", 0.5, 0.5, 0.5]], "relaxed_in": "r²SCAN+rVV10", "starting_structure": "a calculated one from the Materials Project"}, "values": {"plasma_frequency_eV": 4.43, "rms_fermi_velocity_1e5_m_per_s": 6.2, "resistivity_times_mean_free_path_1e-16_ohm_m2": 17.3}, "ground_state": {"method": "r²SCAN+rVV10", "program": "dft", "energy_above_hull_meV_per_atom": 253, "magnetic_order": "none"}, "notes_on_the_results": {"notes": ["On their own k-mesh, these sums have 0.61 states per eV and atom at the Fermi level.", "The remaining notes are on the crystal's structure and ground state.", "The crystal lies 253 meV per atom above another structure of this formula, a measured one (COD 9011358) in space group Fm-3m.", "Spin–orbit coupling takes the ground state's density of states at the Fermi level from 0.58 to 0.78 per eV per atom. So large a change may come from a sharp peak, and is then unreliable."]}, "run_times": {"this_property": ["r²SCAN+rVV10 single point with band energies, 3 runs (2 atoms, 686 k-points): from 6 s (bands at 60 k-points) to 8 s (bands at 320 k-points) on 4 vCPUs (AMD EPYC), summing to 21 s.", "BoltzTraP2, band interpolation and Boltzmann transport, 2 runs (2 atoms, 5 bands): 9 s (60 irreducible k-points) and 10 s (140 irreducible k-points) on 4 vCPUs (AMD EPYC).", "Together these used 2.7 vCPU-minutes."]}}